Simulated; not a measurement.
{"formula": "CoTcF6", "space_group": "R-3", "property": "refractive index and optical absorption", "method": {"name": "r²SCAN+U by independent particles, moved to HSE06's gap, without excitons, local fields, phonons or spin–orbit coupling", "program": "dft", "known_error": "We have no test on magnets, and in our tests on 54 other crystals with direct gaps over 1.2 eV, it missed the refractive index measured below the gap by 3% on average."}, "notes": ["In a magnet one shift for all transitions is crude, and those within an ion's own shell, which colour many such crystals, are missing.", "The onsets share the error of HSE06's gap. In our tests on 44 magnetic insulators of 3d metals, HSE06 missed the measured gap, mostly an edge of absorption, by 0.7 eV on average, and was usually too wide.", "Coordinates of k are in the reciprocal axes of the conventional cell.", "The remaining notes are on the crystal's structure and ground state.", "r²SCAN+U can choose the wrong magnetic order, or give one to a crystal that really has none."], "caution": "The crystal's structure or ground state is in some doubt; see the notes after the results.", "values": {"refractive_index_at_long_wavelengths": 1.65, "electronic_permittivity": 2.71, "refractive_index_at_589_nm": 1.67, "refractive_index_at_589_nm_by_polarisation": {"across c": 1.67, "along c": 1.68}, "birefringence_at_long_wavelengths": 0.012, "birefringence_at_589_nm": 0.014, "abbe_number": 36, "onset_of_direct_absorption_at_1_per_μm_eV": 4.86, "onset_above_band_gap_eV": 1.09, "onset_of_direct_absorption_at_10_per_μm_eV": 5.26, "direct_absorption_at_589_nm_per_μm": 0, "efficiency_of_an_ideal_solar_cell_0.5_μm_thick_by_direct_absorption_percent": 0.0}, "structure": {"cell": {"a": 5.14, "c": 13.727}, "sites": [["Co", "3a", 0, 0, 0], ["Tc", "3b", 0, 0, 0.5], ["F", "18f", 0.0099, 0.3759, 0.2486]], "relaxed_in": "r²SCAN+U (U = 2.3 eV on Co)", "starting_structure": "a calculated one from the Alexandria database"}, "ground_state": {"method": "r²SCAN+U", "program": "dft", "energy_above_hull_meV_per_atom": 0, "magnetic_order": "ferrimagnetic"}, "notes_on_the_results": {"notes": ["Every transition is moved up by 1.28 eV, which makes the least direct gap 4.76 eV, as in HSE06. The band gap in HSE06 is 3.77 eV, and without a phonon or the flip of a spin nothing is absorbed between the two.", "The transition across r²SCAN+U's least direct gap, at the zone-boundary point k = (0, 0.5, 1), is forbidden or nearly so: its Kane energy 2|p|²/m is under 0.01 eV. No transition at that point up to 3.0 eV higher has a mean Kane energy of 1 eV.", "The polarisations' onsets lie close together: their spread, from where one reaches 1 per μm to where all do, is 0.02 eV.", "Up to 12 eV, the mean ε₂, smoothed by 0.1 eV, has peaks of 2.0 at 5.5 eV, 0.73 at 6.8 eV, 3.4 at 7.4 eV and 4.4 at 10.0 eV.", "The remaining notes are on the crystal's structure and ground state.", "The crystal has moments on Tc, which has no U, and in our tests on such compounds the gap in r²SCAN+U was typically a third of HSE06's."]}, "run_times": {"this_property": ["HSE06 single point (8 atoms, 4×4×4 k-mesh, spin-polarised): 10 s on 16 vCPUs (AMD EPYC).", "r²SCAN+U single point with independent-particle optics (8 atoms, 432 k-points, 71 bands, k·p interpolation between the k-points, spin-polarised): 77 s on 4 vCPUs (Intel Xeon).", "r²SCAN+U single point with independent-particle optics (8 atoms, 432 k-points, 1 k-point for the optics, 23 empty bands, spin-polarised): 60 s on 4 vCPUs (Intel Xeon).", "Together these used 12 vCPU-minutes."]}}